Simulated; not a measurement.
{"formula": "Ti6O11", "space_group": "P-1", "property": "refractive index and optical absorption", "method": {"name": "r²SCAN+U by independent particles, moved to HSE06's gap, without excitons, local fields, phonons or spin–orbit coupling", "program": "dft", "known_error": "We have no test on magnets, and in our tests on 54 other crystals with direct gaps over 1.2 eV, it missed the refractive index measured below the gap by 3% on average."}, "notes": ["HSE06 can hold up moments and open a false gap in a compound that is really a metal, as many with one d electron or a mixed valence are.", "The onsets share the error of HSE06's gap. In our tests on seven magnetic oxides of Ti or V, HSE06's gap was 0.9 to 2.2 eV wider than the measured one.", "The remaining notes are on the crystal's structure and ground state.", "r²SCAN+U can choose the wrong magnetic order, or give one to a crystal that really has none.", "A U can give moments to a compound with one d electron that really has none, as it does the metal SrVO₃, and VO₂, whose ions really pair."], "caution": "Some of these results are doubtful; see the notes after them.", "structure": {"cell": {"a": 5.602, "b": 7.152, "c": 9.72, "alpha": 89.72, "beta": 79.41, "gamma": 71.28}, "sites": [["Ti", "2i", 0.1783, 0.3033, 0.0684], ["Ti", "2i", 0.1863, 0.801, 0.0638], ["Ti", "2i", 0.2269, 0.3659, 0.4175], ["Ti", "2i", 0.2213, 0.8651, 0.4183], ["Ti", "2i", 0.3095, 0.4317, 0.7593], ["Ti", "2i", 0.3164, 0.9355, 0.7552], ["O", "2i", 0.0038, 0.6035, 0.1074], ["O", "2i", 0.0519, 0.9269, 0.2433], ["O", "2i", 0.1023, 0.1465, 0.473], ["O", "2i", 0.1218, 0.484, 0.6128], ["O", "2i", 0.1908, 0.6999, 0.856], ["O", "2i", 0.2156, 0.0331, 0.9645], ["O", "2i", 0.3486, 0.2357, 0.2197], ["O", "2i", 0.369, 0.5774, 0.3467], ["O", "2i", 0.4014, 0.8032, 0.5775], ["O", "2i", 0.4337, 0.1445, 0.7043], ["O", "2i", 0.4814, 0.328, 0.9302]], "relaxed_in": "r²SCAN+U (U = 1.4 eV on Ti)", "starting_structure": "a measured one from the Crystallography Open Database"}, "values": {"refractive_index_at_long_wavelengths": 2.73, "electronic_permittivity": 7.45, "refractive_index_at_589_nm": 1.97, "refractive_index_at_589_nm_by_polarisation": {"at 49° from a": 1.62, "at 18° from b": 2.22, "at 29° from c": 2.41}, "birefringence_at_long_wavelengths": 0.771, "birefringence_at_589_nm": 0.79, "abbe_number": null, "onset_of_direct_absorption_at_1_per_μm_eV": 1.2, "onset_above_band_gap_eV": 0.11, "onset_of_direct_absorption_at_10_per_μm_eV": 1.42, "direct_absorption_at_589_nm_per_μm": 16, "efficiency_of_an_ideal_solar_cell_0.5_μm_thick_by_direct_absorption_percent": 28.8}, "ground_state": {"method": "r²SCAN+U", "program": "dft", "energy_above_hull_meV_per_atom": 2, "magnetic_order": "antiferromagnetic", "kind_of_order_is_decided_in_this_method": false}, "notes_on_the_results": {"notes": ["Every transition is moved up by 0.59 eV, which makes the least direct gap 1.18 eV, as in HSE06. The band gap in HSE06 is 1.09 eV, and without phonons nothing is absorbed between the two.", "The transition across r²SCAN+U's least direct gap is forbidden or nearly so: its Kane energy 2|p|²/m is under 0.01 eV. No transition at that point up to 3.0 eV higher has a mean Kane energy of 1 eV.", "Some polarisation reaches 1 per μm at 1.18 eV, and at 1.48 eV all of them do, a spread of 0.30 eV.", "Up to 8 eV, the mean ε₂, smoothed, has peaks of 8.5 at 1.6 eV and 7.3 at 5.6 eV.", "Light of 589 nm lies above the direct gap, so the index there is the real part of a complex one, which we haven't tested and which can change fast with the wavelength. The mean index doesn't rise from 656 nm to 486, where it is 2.12 and 2.05, so it has no Abbe number.", "Sunlight (AM1.5G) offers 44.4 mA/cm² above the band gap of 1.09 eV, of which a film 500 nm thick on a mirror, with no reflection at its front, absorbs 39.4. With only the radiative loss of a perfect absorber with that gap, a film's efficiency would be 28.8%. That is as uncertain as the absorption near the edge.", "The shift exceeds the gap that it corrects, so the strength of the absorption near the edge is uncertain. Where that absorption is strong, the index is uncertain too, even at long wavelengths. In a magnet one shift for all transitions is crude, and those within an ion's own shell, which colour many such crystals, are missing.", "The remaining notes are on the crystal's structure and ground state.", "The magnetic order is undecided, since the lowest states are too close to rank with confidence."]}, "run_times": {"this_property": ["HSE06 single point with band energies (68 atoms, 9 k-points, bands at 5 k-points, spin-polarised): 22 min on 32 vCPUs (Intel Xeon).", "r²SCAN+U single point with independent-particle optics (68 atoms, 72 k-points, 291 empty bands, spin-polarised): 53 min on 32 vCPUs (AMD EPYC).", "r²SCAN+U single point with independent-particle optics (68 atoms, 72 k-points, 1 k-point for the optics, 202 empty bands, spin-polarised): 15 min on 16 vCPUs (Intel Xeon).", "Together these used 44 vCPU-hours."]}}